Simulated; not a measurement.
{"material": "amorphous Al₀.₈Lu₀.₂O₁.₅ on Si", "family": "amorphous insulators on silicon, germanium and other cubic channels", "design": {"channel": "Si", "host": "Al", "guest": "Lu", "share": 0.2, "nitrogen": 0}, "what": "one cell of amorphous Al₀.₈Lu₀.₂O₁.₅", "formula": "Al37Lu9O69", "method": "Quenched from the melt with the learned potential PET-MAD, which also gave the vibrations, and relaxed with its cell in r²SCAN (our DFT code). The gap with vibrations is from one snapshot, so its difference from the gap at rest is noisy. A gap is at Γ. It passes over one filled level for every 20 anions, and up to as many empty ones that are spread over fewer than ten atoms. Our DFT code is version 0.2.0, and VASP is version 6.6.1, in our patched build r10. PET-MAD gives forces in two ways, as the gradient of its energy and by a quicker direct prediction, which needn't agree with it. This cell was quenched with the gradient, and the glasses in the method's own check against measurements with the direct forces. The optical permittivity is from r²SCAN in VASP.", "check_against_measurements": {"summary": "This method failed its check, against internal photoemission from one group on 12 channels and photoemission from seven groups on silicon. Between channels, a change in the insulator's conduction edge over the channel's valence edge was 0.68 eV off (root mean square), where 0.5 was allowed and predicting no change gives 0.70. A change of insulator was 0.69 eV off for electrons, against 0.64, and 0.87 for holes, against 0.92. Without silica, both were about twice as far off as predicting no change. Against internal photoemission, the conduction edges of insulators other than silica lay 0.5 eV too low on silicon, on average, and 0.5 eV too high on germanium. Barriers for holes were 0.7 eV too high on average, and Al₂O₃'s and HfO₂'s on silicon 0.9 to 2.3 eV too high. Nine of the alloy channels weren't compared, SiGe among them. The channel's gap, which the barrier for electrons subtracts, is unchecked, as are the density, the permittivity and the bonds.", "properties": {}}, "caveats": ["By our own rule, a cell is partly crystallised if its cations' strongest Bragg peak is over half a perfect crystal's. Glassy ones have 0.15 to 0.4 of it, and some lie between.", "The hybrid's gaps of these glasses can miss those of real films by about 2 eV either way. Silica's is 9.9 eV against a measured 8.9 (Afanas'ev and Stesmans, 2000)."], "quench_ps": 14.4, "partly_crystallised": false, "density_g_cm3": 4.704, "optical_permittivity_zz": 2.988, "gap_ev": {"r2scan": 4.657, "hse06": 5.745, "dielectric_dependent_pbe0": 7.338, "dielectric_dependent_pbe0_with_vibrations": 7.097}, "cations": {"Al": {"anions_around": 4.595, "median_bond_angstrom": 1.807}, "Lu": {"anions_around": 7.333, "median_bond_angstrom": 2.31}}, "largest_force_left_ev_angstrom": 0.03, "structure_from_learned_potential": {"lattice_angstrom": [[10.945, 0.0, 0.0], [0.0, 10.945, 0.0], [0.0, 0.0, 10.945]], "sites_fractional": [["O", 0.3944, 0.0543, 0.4147], ["O", 0.3155, 0.634, 0.8905], ["O", 0.0791, 0.5199, 0.0096], ["O", 0.2303, 0.3398, 0.8008], ["Al", 0.1683, 0.8022, 0.5616], ["Al", 0.7145, 0.9695, 0.6871], ["Al", 0.5834, 0.5393, 0.3422], ["Al", 0.3393, 0.5984, 0.5376], ["O", 0.1768, 0.4651, 0.329], ["Lu", 0.6942, 0.3929, 0.8554], ["O", 0.9874, 0.0157, 0.4735], ["Al", 0.6025, 0.9262, 0.9722], ["Lu", 0.1735, 0.356, 0.6074], ["O", 0.6906, 0.4205, 0.366], ["Al", 0.224, 0.7651, 0.9282], ["Al", 0.7195, 0.9936, 0.2222], ["Al", 0.4737, 0.6189, 0.8241], ["O", 0.5432, 0.2074, 0.4605], ["O", 0.8458, 0.4676, 0.9548], ["Al", 0.6594, 0.5642, 0.6132], ["O", 0.851, 0.0418, 0.3038], ["Al", 0.1437, 0.8995, 0.1945], ["O", 0.9995, 0.262, 0.3034], ["Al", 0.1273, 0.0814, 0.528], ["O", 0.6817, 0.0347, 0.0747], ["O", 0.0182, 0.5271, 0.7664], ["Al", 0.3359, 0.4783, 0.2785], ["Lu", 0.4789, 0.6911, 0.1282], ["O", 0.2943, 0.5758, 0.1508], ["O", 0.8236, 0.5706, 0.5981], ["O", 0.2214, 0.1119, 0.95], ["O", 0.4835, 0.881, 0.525], ["O", 0.6417, 0.3192, 0.0445], ["Al", 0.6621, 0.308, 0.4756], ["O", 0.439, 0.5492, 0.6711], ["O", 0.4966, 0.4827, 0.2107], ["O", 0.1147, 0.1618, 0.6686], ["O", 0.4165, 0.5297, 0.4111], ["O", 0.6128, 0.6319, 0.4783], ["Al", 0.8442, 0.089, 0.512], ["Al", 0.5481, 0.0417, 0.4867], ["Al", 0.518, 0.4111, 0.0695], ["O", 0.0648, 0.0411, 0.1485], ["Lu", 0.8906, 0.4067, 0.3777], ["O", 0.3467, 0.1049, 0.7354], ["O", 0.22, 0.949, 0.5326], ["O", 0.6469, 0.5876, 0.774], ["O", 0.6546, 0.6502, 0.2332], ["Al", 0.6934, 0.7522, 0.8175], ["O", 0.1584, 0.2876, 0.1361], ["Al", 0.9491, 0.8077, 0.9277], ["Al", 0.361, 0.0115, 0.9864], ["Lu", 0.6411, 0.8065, 0.4083], ["O", 0.1927, 0.2067, 0.4398], ["O", 0.5851, 0.9992, 0.3042], ["O", 0.465, 0.891, 0.0729], ["O", 0.711, 0.9918, 0.5052], ["O", 0.7412, 0.192, 0.874], ["Al", 0.953, 0.134, 0.2237], ["Al", 0.9208, 0.4568, 0.6609], ["O", 0.7842, 0.8472, 0.2319], ["Al", 0.7649, 0.7211, 0.1307], ["O", 0.3758, 0.0886, 0.1329], ["Al", 0.0629, 0.0789, 0.983], ["O", 0.3387, 0.2972, 0.2864], ["O", 0.9139, 0.7081, 0.059], ["O", 0.9415, 0.4984, 0.2183], ["O", 0.8547, 0.7097, 0.8379], ["Al", 0.2163, 0.1782, 0.7976], ["O", 0.6223, 0.4054, 0.6003], ["O", 0.5142, 0.3031, 0.7841], ["O", 0.2058, 0.5489, 0.614], ["Al", 0.3483, 0.8814, 0.42], ["Al", 0.4361, 0.9611, 0.2251], ["O", 0.9841, 0.9564, 0.9274], ["O", 0.7344, 0.802, 0.6558], ["Al", 0.7239, 0.1832, 0.0296], ["O", 0.9996, 0.2053, 0.9037], ["O", 0.3615, 0.3237, 0.5572], ["O", 0.0438, 0.8155, 0.2873], ["O", 0.8452, 0.3385, 0.7307], ["Al", 0.8671, 0.7299, 0.5929], ["Al", 0.1229, 0.6464, 0.7199], ["Lu", 0.093, 0.6229, 0.1874], ["Al", 0.9155, 0.8861, 0.3501], ["Al", 0.4976, 0.1445, 0.7791], ["Al", 0.1564, 0.3065, 0.3059], ["O", 0.5143, 0.5326, 0.963], ["O", 0.8041, 0.2382, 0.4727], ["O", 0.2435, 0.7668, 0.6999], ["Lu", 0.3936, 0.903, 0.7163], ["Al", 0.3729, 0.2152, 0.4315], ["O", 0.0286, 0.7387, 0.6105], ["O", 0.4632, 0.8032, 0.2977], ["Al", 0.3103, 0.2319, 0.1328], ["O", 0.1735, 0.7909, 0.0804], ["O", 0.5682, 0.0503, 0.6682], ["O", 0.5182, 0.775, 0.8084], ["O", 0.5006, 0.0479, 0.9082], ["O", 0.7051, 0.9201, 0.8446], ["Al", 0.469, 0.3866, 0.6553], ["Lu", 0.2574, 0.4597, 0.9584], ["O", 0.6596, 0.7655, 0.0133], ["O", 0.0003, 0.4065, 0.5348], ["O", 0.0791, 0.7207, 0.8683], ["Al", 0.8798, 0.1905, 0.791], ["O", 0.8579, 0.2026, 0.1157], ["O", 0.2994, 0.8979, 0.8924], ["Al", 0.9514, 0.5828, 0.9123], ["Lu", 0.9662, 0.3676, 0.0731], ["O", 0.3839, 0.3321, 0.037], ["O", 0.8438, 0.0764, 0.678], ["O", 0.2766, 0.9242, 0.2741], ["O", 0.2787, 0.7339, 0.4644], ["O", 0.845, 0.7816, 0.4451]]}, "structure_after_r2scan": {"lattice_angstrom": [[10.814, 0.193, -0.062], [0.193, 10.865, -0.126], [-0.062, -0.126, 11.053]], "sites_fractional": [["O", 0.3804, 0.0653, 0.4506], ["O", 0.3292, 0.6368, 0.8993], ["O", 0.0779, 0.5163, 0.0149], ["O", 0.2209, 0.3411, 0.8089], ["Al", 0.1625, 0.8025, 0.5657], ["Al", 0.7104, 0.9708, 0.6881], ["Al", 0.5847, 0.538, 0.3315], ["Al", 0.34, 0.5987, 0.5319], ["O", 0.1747, 0.4755, 0.3218], ["Lu", 0.7, 0.3891, 0.8583], ["O", 0.9833, 0.0232, 0.4583], ["Al", 0.6011, 0.9237, 0.9685], ["Lu", 0.1761, 0.3579, 0.6167], ["O", 0.6908, 0.4144, 0.3588], ["Al", 0.2295, 0.7678, 0.9371], ["Al", 0.7074, 0.9901, 0.2193], ["Al", 0.482, 0.6157, 0.8228], ["O", 0.5436, 0.208, 0.4503], ["O", 0.8461, 0.4725, 0.9573], ["Al", 0.6537, 0.5648, 0.6083], ["O", 0.8395, 0.0464, 0.2922], ["Al", 0.1525, 0.9018, 0.2049], ["O", 0.9864, 0.2798, 0.2947], ["Al", 0.1182, 0.093, 0.5235], ["O", 0.6842, 0.0324, 0.0711], ["O", 0.0199, 0.5304, 0.7669], ["Al", 0.3377, 0.4731, 0.272], ["Lu", 0.4867, 0.6767, 0.1116], ["O", 0.2959, 0.568, 0.1441], ["O", 0.8219, 0.5708, 0.5896], ["O", 0.2215, 0.1235, 0.9755], ["O", 0.4818, 0.88, 0.5217], ["O", 0.6596, 0.3062, 0.0464], ["Al", 0.6635, 0.3056, 0.4669], ["O", 0.448, 0.5534, 0.6649], ["O", 0.4983, 0.4718, 0.2046], ["O", 0.0947, 0.1729, 0.6623], ["O", 0.4167, 0.5268, 0.4053], ["O", 0.6157, 0.6297, 0.4692], ["Al", 0.8381, 0.0876, 0.5112], ["Al", 0.5398, 0.0464, 0.498], ["Al", 0.5242, 0.3924, 0.0671], ["O", 0.0787, 0.0467, 0.1706], ["Lu", 0.8871, 0.428, 0.3872], ["O", 0.3233, 0.107, 0.7487], ["O", 0.2052, 0.9525, 0.541], ["O", 0.6537, 0.5862, 0.7707], ["O", 0.666, 0.6284, 0.2159], ["Al", 0.6975, 0.752, 0.8171], ["O", 0.1491, 0.2949, 0.1364], ["Al", 0.9512, 0.8103, 0.9357], ["Al", 0.3578, 0.011, 0.9908], ["Lu", 0.6362, 0.8071, 0.4039], ["O", 0.1825, 0.2167, 0.4374], ["O", 0.5718, 0.9929, 0.3009], ["O", 0.4651, 0.883, 0.0624], ["O", 0.7035, 0.995, 0.5051], ["O", 0.7632, 0.1898, 0.8674], ["Al", 0.9537, 0.1357, 0.2333], ["Al", 0.9213, 0.46, 0.6618], ["O", 0.7783, 0.8419, 0.2319], ["Al", 0.7705, 0.7117, 0.1283], ["O", 0.3727, 0.0767, 0.142], ["Al", 0.0502, 0.0912, 0.0061], ["O", 0.3316, 0.295, 0.2827], ["O", 0.9222, 0.7079, 0.0605], ["O", 0.9348, 0.5204, 0.2291], ["O", 0.8597, 0.713, 0.8414], ["Al", 0.1839, 0.1817, 0.8129], ["O", 0.6258, 0.4037, 0.5931], ["O", 0.5135, 0.3032, 0.7797], ["O", 0.2104, 0.5528, 0.6153], ["Al", 0.3359, 0.9014, 0.4407], ["Al", 0.4369, 0.9379, 0.2184], ["O", 0.9822, 0.9583, 0.957], ["O", 0.732, 0.8021, 0.6549], ["Al", 0.7461, 0.1685, 0.0182], ["O", 0.0242, 0.1876, 0.8778], ["O", 0.362, 0.3288, 0.5565], ["O", 0.0478, 0.8176, 0.2873], ["O", 0.8515, 0.3409, 0.7289], ["Al", 0.8641, 0.7308, 0.5867], ["Al", 0.1231, 0.6501, 0.7233], ["Lu", 0.098, 0.6284, 0.1908], ["Al", 0.9113, 0.8869, 0.343], ["Al", 0.4768, 0.1478, 0.7829], ["Al", 0.1519, 0.3148, 0.3041], ["O", 0.5255, 0.5115, 0.9546], ["O", 0.81, 0.2399, 0.4761], ["O", 0.2405, 0.7701, 0.7027], ["Lu", 0.3845, 0.9043, 0.7238], ["Al", 0.3698, 0.2234, 0.4284], ["O", 0.0245, 0.7399, 0.6147], ["O", 0.4808, 0.7809, 0.2745], ["Al", 0.2961, 0.2188, 0.1187], ["O", 0.188, 0.7938, 0.0897], ["O", 0.5577, 0.054, 0.6718], ["O", 0.5188, 0.7747, 0.8107], ["O", 0.4933, 0.0483, 0.9081], ["O", 0.7035, 0.922, 0.8431], ["Al", 0.4757, 0.3864, 0.6504], ["Lu", 0.2618, 0.4606, 0.9626], ["O", 0.6665, 0.7608, 0.0068], ["O", 0.0057, 0.4131, 0.537], ["O", 0.086, 0.721, 0.8756], ["Al", 0.896, 0.1882, 0.7732], ["O", 0.8977, 0.1817, 0.0874], ["O", 0.2892, 0.9036, 0.8939], ["Al", 0.9543, 0.583, 0.9148], ["Lu", 0.9596, 0.383, 0.0927], ["O", 0.3856, 0.3192, 0.0374], ["O", 0.845, 0.0673, 0.6726], ["O", 0.2869, 0.9211, 0.289], ["O", 0.2796, 0.7407, 0.4689], ["O", 0.8462, 0.7876, 0.4431]]}, "run_times": ["r²SCAN and HSE06 on the channel's crystal in our DFT code (8 atoms): 26 s on 16 vCPUs (Intel Xeon).", "melt and quench of the insulator on the channel with PET-MAD, 10 runs (229 atoms): 524 to 1,152 s each on 16 vCPUs (AMD EPYC, Intel Xeon).", "r²SCAN relaxation of the stack in our DFT code, 10 runs (229 atoms): 95 to 261 s each on 16 vCPUs (AMD EPYC, Intel Xeon).", "melt, quench and vibrations of the glass with PET-MAD, on its energy's gradient, 6 runs (115 atoms): 3,887 to 4,027 s each on 4 vCPUs (AMD EPYC).", "r²SCAN relaxation of the glass in our DFT code, 6 runs (115 atoms): 118 to 233 s each on 16 vCPUs (AMD EPYC, Intel Xeon).", "levels of the glass in our DFT code, once with HSE06 and twice with dielectric-dependent PBE0, 6 runs (115 atoms): 235 to 729 s each on 16 vCPUs (AMD EPYC, Intel Xeon)."]}